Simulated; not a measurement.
{"formula": "Mg3N2", "space_group": "R-3c", "property": "spin–orbit splittings at the band edges", "method": {"name": "r²SCAN with spin–orbit coupling", "program": "dft", "known_error": "In our tests on 11 semiconductors with no atom heavier than tellurium, r²SCAN's split-off energies were typically 5% under the measured ones (in Carrier and Wei, arXiv:cond-mat/0403409), while its gaps are usually too narrow, and its spin splittings have had only one test against measurement (Sakano et al., arXiv:1205.3005)."}, "notes": ["The bands, and so the gap, were made self-consistent with spin–orbit coupling, with no atom moved.", "The crystal has an inversion, which with time reversal keeps every level twofold, so no band's spins are split.", "The remaining notes are on the crystal's structure and ground state.", "The gap in r²SCAN is typically 20 to 30% too narrow, by our tests."], "caution": "The crystal's structure or ground state is in some doubt; see the notes after the results.", "structure": {"cell": {"a": 5.386, "c": 14.277}, "sites": [["Mg", "18e", 0.2988, 0, 0.25], ["N", "12c", 0, 0, 0.1449]], "relaxed_in": "r²SCAN", "starting_structure": "a calculated one from the Alexandria database"}, "values": {"r²SCAN_gap_without_the_coupling_eV": 1.82, "r²SCAN_gap_with_the_coupling_eV": 1.82, "valence_top_at": "Γ", "conduction_bottom_at": "Γ", "valence_spin_splitting_meV": 0, "valence_spin_splitting_coefficient_α_eV_Å": 0, "conduction_spin_splitting_meV": 0, "conduction_spin_splitting_coefficient_α_eV_Å": 0}, "measured": ["Measured on Mg3N2 (Ia-3): band gap 2.8 eV.", "Measured on Mg3N2 (anti-bixbyite, Ia-3): band gap 2.8 eV."], "ground_state": {"method": "r²SCAN", "program": "dft", "energy_above_hull_meV_per_atom": 56, "magnetic_order": "none"}, "notes_on_the_results": {"notes": ["Without the coupling, neither edge is a threefold level that lies clear of the other bands, so no split-off energy is given.", "The remaining notes are on the crystal's structure and ground state.", "The crystal lies 56 meV per atom above another structure of this formula, one from the Materials Project in space group Ia-3."]}, "run_times": {"this_property": ["r²SCAN+SOC single point with band energies (10 atoms, 108 k-points, with a search for the band edges over many further k-points): 7 s on 16 vCPUs (AMD EPYC)."]}}